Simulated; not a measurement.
{"formula": "CdO", "space_group": "Fm-3m", "property": "relaxed structure and ground state", "method": {"name": "AM05", "program": "VASP 6.6.1", "in_general": "The crystal is relaxed with density functional theory in VASP, a plane-wave PAW code, using AM05, a GGA functional, with spin. DFT starts from a learned potential's guess (PET-MAD or PET-OMat) where that lies near the starting structure, and from the starting structure too where the guess goes far. A few collinear magnetic orders are tried wherever a moment survives, and the relaxation keeps the starting symmetry unless such an order lowers it. All this is at 0 K, for perfectly ordered crystals, without zero-point energy, spin–orbit coupling, a Hubbard U or long-range dispersion forces. VASP gives the energies, forces and stresses, and our own optimiser moves the atoms and the cell, with the stress corrected for the finite cutoff."}, "values": {"volume_Å3_per_atom": 12.94, "density_g_per_cm3": 8.24, "band_gap_eV": 0.0, "magnetic_order": "none"}, "structure": {"cell": {"a": 4.695}, "sites": [["Cd", "4a", 0, 0, 0], ["O", "4b", 0.5, 0.5, 0.5]], "relaxed_in": "AM05", "starting_structure": "a measured one from the Crystallography Open Database", "before_relaxation": {"space_group": "Fm-3m", "cell": {"a": 4.696}, "sites": [["Cd", "4a", 0, 0, 0], ["O", "4b", 0.5, 0.5, 0.5]]}}, "measured": ["Measured at an unlisted temperature: a = 4.696 Å (Zhang, Physics and Chemistry of Minerals, 1999; COD 9006671). The relaxed volume is 0.1% smaller."], "notes_on_the_results": {"notes": ["Relaxed CdO: space group Fm-3m, 2 atoms in the primitive cell, 12.94 Å³ per atom, 8.24 g/cm³", "Neighbours: Cd has 6 O at 2.35 Å [CdO₆ octahedron]. O has 6 Cd at 2.35 Å. The shortest Cd–Cd distance is 3.32 Å.", "Elemental O couldn't be calculated in AM05, so there is no formation energy.", "Magnetism: no moments. No lower state came from starting with parallel spins.", "Band gap (AM05): none, as the valence and conduction bands overlap, by at least 0.45 eV. The density of states at the Fermi level, averaged over about 0.1 eV, is 0.05 per eV per atom."]}, "run_times": {"this_calculation": ["VASP, AM05 single point, 3 runs (2 atoms, light settings): from 8 s (8×8×8 k-mesh) to 13 s (6×6×6 k-mesh, spin-polarised) on 16 vCPUs, summing to 31 s.", "The learned potential PET-OMat, finite-difference Hessian to precondition DFT's relaxation, 2 runs (2 atoms): 8 to 9 s each on 4 vCPUs (AMD EPYC).", "VASP, AM05 relaxation, 2 runs (2 atoms, 3 steps): 30 s (12×12×12 k-mesh) and 32 s (16×16×16 k-mesh) on 16 vCPUs (AMD EPYC).", "VASP, AM05 single point with band energies (2 atoms, 12×12×12 k-mesh, bands at 620 k-points): 22 s on 16 vCPUs (AMD EPYC).", "Together these used 32 vCPU-minutes."]}}